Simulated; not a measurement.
{"material": "amorphous Al₄₆Lu₃₈Hf₁₆ oxide", "nominal_atomic_percent": {"Al": 17.83, "Hf": 6.2, "Lu": 14.73, "O": 61.24}, "how_its_cells_were_made": "The learned potential PET-MAD-S 1.6 cooled 6 melts of about 98 atoms (starting temperature 3400 to 4100 K) at 75 to 90 K/ps, with its pressure corrected to DFT's, to 45% of their starting temperature, and then to 300 K in a few ps. VASP, in r²SCAN+rVV10 without spin, then relaxed each glass's atoms and volume at 0 K. Springs kept the hot anions from pairing. So fast a quench leaves more disorder than a real glass has, and the composition may really crystallise or unmix.", "cell": "Number 5 of 6. One cell's values scatter about the glass's.", "atoms_in_the_cell": {"Al": 18, "Hf": 6, "Lu": 14, "O": 60}, "structure": {"method": "A learned potential's quench, last relaxed in r²SCAN+rVV10 by our DFT code.", "cubic_cell_side_angstrom": 10.903, "positions_angstrom": {"Al": [[4.8, 6.85, 5.28], [5.92, 3.05, 9.89], [0.42, 6.42, 9.54], [7.56, 0.32, 7.05], [6.14, 0.16, 9.58], [8.43, 8.87, 8.56], [1.42, 1.23, 5.55], [8.43, 0.12, 3.47], [7.16, 6.91, 2.26], [6.09, 9.75, 5.01], [3.65, 1.4, 10.42], [4.41, 6.67, 0.35], [10.88, 3.74, 8.7], [7.56, 9.56, 0.78], [9.58, 7.42, 0.1], [9.69, 6.27, 7.3], [8.76, 1.81, 9.22], [8.08, 3.18, 3.38]], "Hf": [[4.36, 1.54, 7.15], [0.15, 0.18, 8.1], [10.17, 6.18, 3.4], [2.98, 9.65, 5.3], [1.8, 3.99, 0.64], [0.2, 9.8, 3.63]], "Lu": [[5.01, 4.07, 1.73], [8.75, 4.53, 0.36], [4.28, 5.21, 7.9], [1.4, 6.86, 6.04], [2.55, 7.05, 2.72], [8.23, 7.94, 5.37], [2.49, 1.15, 2.3], [0.02, 3.11, 3.08], [10.19, 0.85, 0.99], [9.88, 2.69, 6.08], [5.72, 1.69, 4.35], [1.93, 9.34, 0.06], [2.84, 4.24, 4.75], [4.89, 9.89, 2.0]], "O": [[9.38, 4.09, 4.22], [0.37, 6.9, 7.9], [1.04, 2.85, 4.98], [10.22, 0.86, 3.26], [4.45, 0.94, 2.87], [2.53, 0.52, 6.71], [7.52, 9.9, 5.97], [9.77, 9.64, 7.83], [6.01, 8.04, 4.79], [3.59, 8.14, 0.95], [9.55, 3.26, 9.79], [3.18, 5.49, 1.05], [1.21, 5.69, 4.12], [5.73, 6.14, 1.52], [4.9, 3.2, 8.42], [0.43, 2.31, 7.87], [0.81, 10.31, 1.63], [3.3, 0.07, 0.62], [8.74, 1.53, 7.5], [8.52, 8.7, 10.41], [1.54, 10.24, 9.18], [6.1, 10.29, 0.18], [6.59, 10.63, 3.58], [3.95, 5.99, 3.95], [8.34, 7.39, 7.56], [6.73, 4.25, 10.82], [9.58, 6.1, 9.82], [7.06, 1.7, 9.65], [4.52, 0.61, 9.06], [3.39, 8.99, 3.45], [8.09, 6.56, 3.72], [0.46, 7.66, 10.8], [0.09, 4.9, 1.78], [0.81, 2.3, 1.3], [8.78, 6.56, 1.4], [1.08, 8.91, 5.26], [5.5, 5.77, 6.4], [10.03, 6.67, 5.53], [2.46, 2.64, 10.29], [10.78, 0.62, 6.02], [7.16, 10.17, 8.49], [1.87, 0.25, 4.14], [4.88, 2.44, 0.27], [8.47, 10.74, 1.65], [2.84, 3.37, 2.5], [9.95, 4.52, 7.38], [8.04, 1.71, 4.39], [1.03, 4.8, 9.73], [8.93, 2.93, 1.85], [3.44, 7.83, 6.02], [2.55, 5.15, 6.65], [6.25, 1.39, 6.64], [9.86, 0.61, 9.81], [0.31, 7.83, 2.85], [4.73, 10.63, 5.64], [4.43, 6.41, 9.58], [6.36, 3.48, 3.23], [6.75, 8.53, 1.9], [4.05, 2.62, 5.5], [9.19, 9.46, 4.03]]}}, "density": {"method": "The volume that VASP's r²SCAN+rVV10 gave after the learned potential's quench.", "known_error": "It was 4% from the measured density (root mean square) in 45 oxide glasses and dense films.", "g_per_cm3": 6.36}, "thermal_conductivity": {"method": "Calculated by the harmonic theory of Allen and Feldman, in r²SCAN+rVV10 without spin, by our plane-wave PAW DFT code. That relaxed the cell's atoms again at its volume, to 0.003 eV/Å, and found its force constants by perturbation theory, at 500 eV and Γ. They were interpolated to 4×4×4 wavevectors, with the long-ranged forces of the Born charges. A mode's diffusivity sums its couplings to the others by the heat flux, and we gave that sum's delta function a Gaussian's standard deviation of 1.2 meV, which is four spacings of the lower half of the modes. The modes have Bose–Einstein statistics, and the structure is frozen at every temperature. Anharmonicity, the long free paths of sound waves, any electrons' heat and a film's interfaces are left out.", "known_error": "It usually reads low, and it failed its check on films. For about 55 bulk oxide glasses at room temperature, it gave a median 0.8 of the measured value, and 0.65 to 1.1 for eight in ten. About a quarter of those were measured as diffusivities, which we multiplied by our own heat capacities. For 19 oxide and nitride films the median was 0.8 too, but that range was 0.5 to 1.6, and it predicted the changes between one laboratory's films no better than assuming none. In–Zn and In–Ga–Zn oxides read 0.45 to 0.75, and no oxide of Hf or Zr could be checked. Other temperatures are nearly unchecked, and the cold values can be much lower still, as Si₃N₄'s was at 100 K.", "at_300_k_w_per_m_k": 0.686, "along_x_y_and_z_at_300_k_w_per_m_k": [0.67, 0.727, 0.662], "by_temperature_w_per_m_k": {"100 K": 0.327, "150 K": 0.457, "200 K": 0.557, "250 K": 0.632, "300 K": 0.686, "400 K": 0.757, "500 K": 0.798, "600 K": 0.823}}, "dielectric_response": {"method": "Perturbation theory in r²SCAN+rVV10 by our DFT code, on a shifted 2×2×2 mesh, with the ions' part from the harmonic modes at Γ. One soft mode can dominate that part in a cell.", "known_error": "These weren't themselves checked against measurements. In 356 oxide cells both constants were a median 2% above those of a method in VASP, whose static constant erred by about 25% against measured oxides. That one was 1.6 to 1.8 times too high for five of nine films with much La or Zr, and only 0.4 to 0.6 of the four highest measured constants, those of Nb₂O₅, SrTa₂O₆, LaLuO₃ and a bismuth borate.", "electronic_dielectric_constant": 3.3, "static_dielectric_constant": 11.8, "mean_born_charges_e": {"Al": 2.72, "Hf": 4.55, "Lu": 3.46, "O": -2.08}}, "run_times": ["r²SCAN+rVV10 relaxation, perturbation theory with a field and Allen–Feldman sums in our DFT code (98 atoms): 685 s on 16 vCPUs (AMD EPYC)."]}